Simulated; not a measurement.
{"property": "core-level binding energies and their shifts (XPS)", "surface": "dried amorphous SiO₂, with strained, exposed Si and 1.4 free OH per nm²", "species": "AlMe3 (trimethylaluminium), after a reaction on the surface. It is split into C2H6Al (bonded to the surface's O) and CH3 (bonded to the surface's Si). Within the adsorbate 1 Al–C bond opened. Within the slab 1 Si–O bond opened.", "structure_from": "r²SCAN+rVV10 in our DFT code relaxed it, after a search with a learned potential. That search was for the whole adsorbate and met this product on the way, so other products may lie lower, and the barrier to it wasn't calculated.", "series": ["Core levels of the products of the adsorption of the methylaluminium chlorides on dried amorphous SiO₂, with strained, exposed Si and 1.4 free OH per nm², changing the number of Cl", "Core levels of the products of the adsorption of compounds of Al on dried amorphous SiO₂, with strained, exposed Si and 1.4 free OH per nm², changing the ligands", "Core levels of the products of the adsorption of the compounds MMe3 on dried amorphous SiO₂, with strained, exposed Si and 1.4 free OH per nm², changing the central atom M", "Core levels of the products of the adsorption of AlMe3 on amorphous SiO₂, changing how the surface is ended"], "slab": "The slab was cut from a glass that the learned potential PET-MAD-S 1.6 quenched from the melt, and that r²SCAN+rVV10 relaxed to zero stress. Its lower part is held, and the cut bonds there are capped with H or OH. That potential chose which silanols to condense, and annealed the top, and r²SCAN+rVV10 then chose among several forms. Here its cell has 58 O, 29 Si, 17 H, Al and 3 C in all, on 1.45 nm², which makes 0.69 of the added species per nm². This is one patch of 1.5 nm² of one glass, whose sites differ from each other and from other patches'. It has strained small rings, and hollows about 5 Å deep. Its two silanols are a vicinal pair, with no hydrogen bond. One top Si is strongly flattened, and may be unusually reactive. The clean face is metastable, as a rearranged form of a slab of 95 atoms lies about 2.4 eV lower in r²SCAN+rVV10.", "definition": "A binding energy is the energy that takes one electron out of that atom's core shell, with the other electrons relaxed and the nuclei held, as in the main line of an X-ray photoelectron spectrum (XPS). It counts from the clean face's vacuum level, with the substrate's own lines held where they are on the clean face, as spectra are aligned in practice. A measured spectrum counts from the sample's Fermi level, and so lies several eV lower, so it's the distances between the lines here, the substrate's included, that compare with one. A shift is this line less the other, so that a positive one is a higher binding energy. Its initial-state part is the change in the depth of the shell's Kohn–Sham level without a hole, and its final-state part is the rest, which is negative where the hole is better screened. Satellites, multiplets and vibrations are left out.", "method": "Plane-wave PAW DFT in VASP 6.6.1, in r²SCAN, HSE06 and PBEsol, all on that one structure, with a cutoff of 450 eV, real-space projectors, Gaussian smearing of 0.05 eV, the Γ point, and the Coulomb kernel cut off across the vacuum. The PAW files are O, Si_GW, H, Al_GW and C. Each energy is the difference of two self-consistent total energies, with and without the hole (ΔSCF). The hole is spherical and has no spin, and the rest of the core is frozen. The runs have no spin. The electron leaves the slab. Our own classical correction turns the thin slab, with a hole in every cell, into a thick solid with one hole. It treats the hole as a charge in a layered dielectric (after Komsa and Pasquarello, Phys. Rev. Lett. 110, 095505, 2013), whose permittivity is the slab's own answer to a field in r²SCAN. With a hole the bands' fillings are held, with few or no empty bands, so VASP's warnings of too few bands and of their order are expected. The energy is minimised until a step gains under 3 meV, or for at most 16 steps (twice, if those still gain over 30), in PBEsol from the ground state's orbitals, and then in each other functional from the last one's. That aims at the state which grows out of the ground state, though where the hole pulls an empty level down, electrons can drift into it. Charges are Bader's, from critic2, and count the hole's own. They're only a rough guide to a shift, since a hole makes its atom's basin swell, and the border between two atoms of one element moves easily. So a species' gain of Bader electrons overstates what the hole draws from the slab, most of all where its atom is bonded to the surface. A bond here is a distance within about 0.4 Å of the sum of two covalent radii. For H that is 0.3 Å, so a line's fragment may be named without an H that bridges to the surface.", "scale": "The calculation gives only differences, so each functional is made to match one measured line of each element, which no shift depends on: Al 2p3/2 at 72.7 eV from the Fermi level in aluminium (as given by Preobrajenski et al., 2021), with HSE06 made to match r²SCAN on AlCl3 gas instead; C 1s at 290.84 eV in CH4 gas (as given by Wang and Chong, 2025); O 1s at 539.9 eV in H2O gas (as given by Ozaki et al., 2016); Si 2p3/2 at 107.1 eV in SiH4 gas (our estimate from the 107.3 eV that Ozaki et al., 2016 give for Si 2p, which we take for the doublet's centre). ", "known_errors": "Our lab check was on OH, water and small molecules on oxides, half of them on TiO₂. r²SCAN missed 14 measured shifts between two lines of one element in one sample by 0.30 eV on average, or 11% of their mean size (HSE06 by 0.31 eV and PBEsol by 0.29 eV), and by 1.1 at most, and had the right sign in 14 of the 14 of 0.2 eV or more. It missed 4 distances between lines of unlike elements by 0.34 eV on average, or 0.16% (HSE06 by 0.26 eV and PBEsol by 0.53 eV), and by 0.5 at most. That met our own marks. It had no case like this one, with such a species on this sort of substrate, so these values' errors may be larger. The scale of Al is set in a metallic crystal, and carries over to other materials less well. On such scales r²SCAN's binding energies of gases were off from measurements by -0.1 to +0.1 eV for Sn, -1.2 to -0.3 eV for Ti, -1.1 to -0.3 eV for Cr, +0.3 to +0.4 eV for Fe and +0.2 to +0.9 eV for Co (at most 0.3%), and no other element was tested. A distance between such a line and another element's has that error too, and shifts between like compounds should be surer. On the molecules by which we chose the PAW files, r²SCAN's shifts differed on average from those of all-electron PySCF, whose whole core relaxes, by 0.15 eV for Al (6%; 6 molecules; 0.09 eV in the final-state part alone), 0.05 eV for C (1%; 10 molecules; 0.03 eV in the final-state part alone), 0.03 eV for O (2%; 8 molecules; 0.05 eV in the final-state part alone) and 0.18 eV for Si (7%; 6 molecules; 0.11 eV in the final-state part alone). In tests on a few insulators and semiconductors, a line moved by 0.03 eV on average and 0.16 at most with the holes twice as far apart, at the same coverage (21 holes, in PBEsol); by 0.03 eV on average and 0.10 at most with a thicker slab (9 holes, in PBEsol); by 0.01 eV on average and 0.08 at most with a finer k-mesh (15 holes, in PBEsol); by 0.03 eV on average and 0.13 at most with a cutoff of 600 eV and exact projectors (9 holes, in r²SCAN). Between our thin slabs of one compound, the distance of the substrate's own lines from each other varies by up to about 0.4 eV (0.7 in SrTiO₃). No shift of a surface species from a free molecule was checked against measurements, and such a one also has the error of the face's vacuum level. The lines are for this coverage, and include the field of the species in the other cells. In three PBEsol tests outside metals, a quarter of the coverage moved a line by 0.14 to 0.37 eV, or 14 to 27% of the species' change to the vacuum level. A line also depends on its structure: bonds 0.02 Å shorter moved one molecule's Hf 4f by 0.22 eV.", "substrate": {"about": "Its own lines are of a hole on one atom near the clean slab's middle, which is only 5 Å under its outermost atoms, moved by their initial-state shifts to the mean of that element's atoms there.", "binding_energy_eV": {"Si 2p3/2": {"r²SCAN": 108.81, "HSE06": 108.85, "PBEsol": 108.57}, "O 1s": {"r²SCAN": 538.17, "HSE06": 538.16, "PBEsol": 538.18}}, "standard_deviation_of_those_atoms'_levels_in_r²SCAN_eV": {"Si": 0.18, "O": 0.16}, "electronic_permittivity_in_the_slab's_middle_in_r²SCAN": 2.3, "change_of_the_vacuum_level_from_the_clean_face's_in_r²SCAN_eV": -0.01}, "lines": [{"line": "Al 2p3/2", "atom": "Al1", "which_is": "Al in C2H6Al, bonded to 2 C, and to 2 O of the surface", "atoms_like_it_with_itself": 1, "bond_lengths_ang": {"C": [1.93, 1.95], "surface O": [1.73, 2.11]}, "height_over_the_clean_face's_outermost_heavy_atom_ang": -0.6, "binding_energy_eV": {"r²SCAN": 79.05, "HSE06": 79.02, "PBEsol": 78.93}, "shifts": [{"from": "free AlMe3's Al bonded to 3 C", "eV": {"r²SCAN": -0.29, "HSE06": -0.28, "PBEsol": -0.39}, "initial-state_part_in_r²SCAN_eV": 0.58, "final-state_part_in_r²SCAN_eV": -0.87}], "in_r²SCAN": {"bader_charge_without_and_with_the_hole_e": [2.37, 2.58], "species'_gain_of_bader_electrons_with_the_hole": 0.26, "correction_for_the_hole's_images_already_included_eV": 2.26}}, {"line": "C 1s", "atom": "C2", "which_is": "C in CH3, bonded to 3 H, and to Si of the surface", "atoms_like_it_with_itself": 1, "bond_lengths_ang": {"H": [1.09, 1.09, 1.09], "surface Si": [1.84]}, "height_over_the_clean_face's_outermost_heavy_atom_ang": 0.0, "binding_energy_eV": {"r²SCAN": 290.44, "HSE06": 290.49, "PBEsol": 290.46}, "shifts": [{"from": "free AlMe3's C bonded to 3 H and Al", "eV": {"r²SCAN": 0.98, "HSE06": 1.01, "PBEsol": 0.92}, "initial-state_part_in_r²SCAN_eV": 1.62, "final-state_part_in_r²SCAN_eV": -0.64}], "in_r²SCAN": {"bader_charge_without_and_with_the_hole_e": [-0.83, -1.46], "species'_gain_of_bader_electrons_with_the_hole": 0.21, "correction_for_the_hole's_images_already_included_eV": 2.29}}, {"line": "C 1s", "atom": "C3", "which_is": "C in C2H6Al, bonded to 3 H and Al", "atoms_like_it_with_itself": 2, "bond_lengths_ang": {"H": [1.09, 1.09, 1.1], "Al": [1.95]}, "height_over_the_clean_face's_outermost_heavy_atom_ang": 1.2, "binding_energy_eV": {"r²SCAN": 288.93, "HSE06": 288.97, "PBEsol": 289.02}, "shifts": [{"from": "free AlMe3's C bonded to 3 H and Al", "eV": {"r²SCAN": -0.53, "HSE06": -0.51, "PBEsol": -0.53}, "initial-state_part_in_r²SCAN_eV": 0.23, "final-state_part_in_r²SCAN_eV": -0.76}], "in_r²SCAN": {"bader_charge_without_and_with_the_hole_e": [-0.68, -1.38], "species'_gain_of_bader_electrons_with_the_hole": 0.11, "range_of_the_like_atoms'_initial-state_shifts_from_this_one_eV": [0.0, 0.07], "correction_for_the_hole's_images_already_included_eV": 2.42}}, {"line": "O 1s", "atom": "O4", "which_is": "surface O bonded to 2 Si, and to Al of the species", "atoms_like_it_with_itself": 1, "bond_lengths_ang": {"Si": [1.71, 1.72], "species Al": [2.11]}, "height_over_the_clean_face's_outermost_heavy_atom_ang": -1.9, "binding_energy_eV": {"r²SCAN": 538.97, "HSE06": 538.94, "PBEsol": 538.9}, "shifts": [{"from": "the substrate's own line", "eV": {"r²SCAN": 0.8, "HSE06": 0.78, "PBEsol": 0.72}, "initial-state_part_in_r²SCAN_eV": 1.29, "final-state_part_in_r²SCAN_eV": -0.49}], "in_r²SCAN": {"bader_charge_without_and_with_the_hole_e": [-1.67, -0.97], "correction_for_the_hole's_images_already_included_eV": 2.16}}, {"line": "Si 2p3/2", "atom": "Si5", "which_is": "surface Si bonded to 3 O, and to C of the species", "atoms_like_it_with_itself": 1, "bond_lengths_ang": {"O": [1.61, 1.62, 1.72], "species C": [1.84]}, "height_over_the_clean_face's_outermost_heavy_atom_ang": -1.4, "binding_energy_eV": {"r²SCAN": 108.67, "HSE06": 108.72, "PBEsol": 108.46}, "shifts": [{"from": "the substrate's own line", "eV": {"r²SCAN": -0.14, "HSE06": -0.13, "PBEsol": -0.11}, "initial-state_part_in_r²SCAN_eV": -0.02, "final-state_part_in_r²SCAN_eV": -0.12}], "in_r²SCAN": {"bader_charge_without_and_with_the_hole_e": [3.11, 2.96], "correction_for_the_hole's_images_already_included_eV": 2.18}}, {"line": "O 1s", "atom": "O6", "which_is": "surface O bonded to Si, and to Al of the species", "atoms_like_it_with_itself": 1, "bond_lengths_ang": {"Si": [1.58], "species Al": [1.73]}, "height_over_the_clean_face's_outermost_heavy_atom_ang": -1.0, "binding_energy_eV": {"r²SCAN": 536.58, "HSE06": 536.51, "PBEsol": 536.62}, "shifts": [{"from": "the substrate's own line", "eV": {"r²SCAN": -1.59, "HSE06": -1.65, "PBEsol": -1.56}, "initial-state_part_in_r²SCAN_eV": -1.43, "final-state_part_in_r²SCAN_eV": -0.16}], "in_r²SCAN": {"bader_charge_without_and_with_the_hole_e": [-1.62, -0.89], "correction_for_the_hole's_images_already_included_eV": 2.19}}], "agreement_of_the_functionals": {"shifts_whose_sign_they_agree_on": 6, "shifts_whose_sign_they_disagree_on": 0, "their_mean_span": "0.07 eV, or 9% of the shifts' mean size"}, "clean_face's_top_atoms'_binding_energies_in_r²SCAN_eV": ["O bonded to H and Si, 0.3 Å deep: 538.64", "Si bonded to 4 O, 1.1 Å deep: 109.34", "O bonded to 2 Si, 1.6 Å deep: 537.91"], "structure": {"about": "In Å, with z along the outward normal. The atoms with lines are numbered, and the rest of the species and the slab's nearest atoms follow.", "cell_ang": [[12.048, 0.0, 0.0], [-0.184, 12.041, 0.0], [0.0, 0.0, 22.0]], "atoms": ["Al1 0.00 0.00 0.00", "C2 2.53 2.87 0.67", "C3 0.49 0.58 1.80", "O4 1.44 0.94 -1.23", "Si5 1.39 2.58 -0.74", "O6 -1.62 0.45 -0.40", "H 1.49 0.28 2.12", "H -0.21 0.03 2.44", "H 0.35 1.63 2.05", "H 2.18 3.72 1.26", "H 3.52 3.10 0.28", "H 2.61 2.02 1.35", "C 0.27 -1.86 -0.46", "H 1.04 -2.13 -1.17", "H 0.47 -2.42 0.45", "H -0.69 -2.18 -0.89", "Si -2.88 1.29 -0.84", "O 1.90 3.52 -1.94", "O -0.16 2.97 -0.50", "Si 2.48 0.14 -2.32", "H -1.48 -3.35 0.43", "H 3.26 -6.41 0.34", "O 1.04 -4.81 -0.19", "O 0.16 -2.65 -3.51", "O -2.39 -2.74 -2.72", "O 3.33 -1.05 -1.65", "O -2.98 1.22 -2.52", "O -2.71 2.84 -0.26", "O 3.47 1.27 -2.88", "O 3.24 -2.96 0.05", "O -1.53 -4.31 0.47", "O -4.28 0.59 -0.34", "O 1.67 -0.49 -3.55", "Si -1.12 -3.63 -3.23", "O -0.79 -4.75 -2.10", "Si 2.59 -4.42 -0.42", "O -0.86 -0.30 -3.13", "Si -0.54 -5.13 -0.51", "Si 1.57 3.94 -3.46", "Si 0.25 -1.12 -3.98"]}, "run_times": ["the ground state of a slab in VASP, in PBEsol and then r²SCAN and then HSE06, with its answer to a field (108 atoms): 684 s on 16 vCPUs (Intel Xeon).", "a core hole of a slab in VASP, in PBEsol and then r²SCAN and then HSE06, 6 runs (108 atoms): 476 to 659 s each on 16 vCPUs (AMD EPYC, Intel Xeon)."]}